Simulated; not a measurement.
{"formula": "Fe2B", "space_group": "I4/mcm", "property": "relaxed structure and ground state", "method": {"name": "HSEsol", "program": "dft", "in_general": "The crystal is relaxed with density functional theory in a plane-wave PAW code, using HSEsol, a hybrid of PBEsol with a quarter of exact exchange at short range, with spin. DFT starts from a learned potential's guess (PET-MAD or PET-OMat) where that lies near the starting structure, and from the starting structure too where the guess goes far. A few collinear magnetic orders are tried wherever a moment survives, and the relaxation keeps the starting symmetry unless such an order lowers it. All this is at 0 K, for perfectly ordered crystals, without zero-point energy, spin–orbit coupling, a Hubbard U or long-range dispersion forces. Here r²SCAN relaxes each crystal first and searches its magnetic orders. HSEsol then relaxes it again on a coarser k-mesh, and its energy is corrected to the usual mesh by the change that r²SCAN shows between the two. In HSE06, where we tested it, that leaves an error of about 2 meV per atom in an insulator, and up to 20 in a metal. Where both functionals give a crystal no moments and a gap of over 0.15 eV, and r²SCAN shows that the coarser mesh displaces its structure, that is corrected in the same way.", "caveats": ["In a magnetic alloy or element, HSEsol has several states of the d orbitals, and one of lower symmetry may lie below this one. In our tests in HSE06 one did in four of eight such metals, by 0.04 to 0.21 eV per atom. Opposed spins can themselves lower the symmetry and reach such a state, so the difference between the two orders may be off by as much.", "HSEsol keeps HSE06's screening length, which HSE06's authors chose partly by its agreement with 13 solids' measured band gaps."]}, "notes": ["In a magnetic alloy or element, HSEsol has several states of the d orbitals, and one of lower symmetry may lie below this one. In our tests in HSE06 one did in four of eight such metals, by 0.04 to 0.21 eV per atom. Opposed spins can themselves lower the symmetry and reach such a state, so the difference between the two orders may be off by as much.", "HSEsol began from r²SCAN's result, and ran on a coarser k-mesh. Its energy is corrected to the usual mesh by the change that r²SCAN shows between the two, which in a metal leaves it uncertain by 5 to 20 meV per atom."], "structure": {"cell": {"a": 5.083, "c": 4.254}, "sites": [["Fe", "8h", 0.1666, 0.6666, 0], ["B", "4a", 0, 0, 0.25]], "relaxed_in": "HSEsol", "starting_structure": "a measured one from the Crystallography Open Database", "before_relaxation": {"space_group": "I4/mcm", "cell": {"a": 5.109, "c": 4.249}, "sites": [["Fe", "8h", 0.1661, 0.6661, 0], ["B", "4a", 0, 0, 0.25]]}}, "values": {"volume_Å3_per_atom": 9.16, "density_g_per_cm3": 7.4, "formation_energy_eV_per_atom": -0.197, "band_gap_eV": 0.0, "magnetic_order": "ferromagnetic", "net_spin_moment_μB_per_formula_unit": 5.07, "largest_atomic_spin_moment_μB": 2.74}, "measured": ["Measured at an unlisted temperature: a = 5.109 Å and c = 4.249 Å (Anisotropy in single-crystal refractory compounds, Proceedings of an international symposium 1, 3, 1968; COD 1511153). The relaxed volume is 0.9% smaller. In the measured cell, the relaxed fractional coordinates put every atom within 0.01 Å of its measured place."], "notes_on_the_results": {"notes": ["Relaxed Fe₂B: space group I4/mcm, 6 atoms in the primitive cell, 9.16 Å³ per atom, 7.40 g/cm³", "Neighbours: Fe has 4 B at 2.17 Å and 11 Fe at 2.40 to 2.72 Å. B has 2 B at 2.13 Å and 8 Fe at 2.17 Å.", "Formation energy: −0.197 eV per atom, from ferromagnetic bcc Fe (space group Im-3m) and α-rhombohedral B (space group R-3m).", "Magnetism: ferromagnetic, with a net moment of 5.07 μB per formula unit (μ₀M = 2.148 T). The moments within atomic spheres, whose radii are about 0.4 of each atom's shortest bond and so grow with it, are Fe 2.74, B −0.25 μB. r²SCAN searched the magnetic orders from ten collinear starts, and its best with opposed spins was then relaxed in HSEsol too. In HSEsol that lies 179 meV per Fe above parallel spins, give or take 30 on these k-meshes. In r²SCAN itself, the best order with opposed spins lies 164 meV per Fe above parallel spins.", "r²SCAN had relaxed the crystal to 9.15 Å³ per atom.", "Band gap (HSEsol): none, so it is a metal."]}, "run_times": {"this_calculation": ["r²SCAN single point, 17 runs: from 4 s (6 atoms, 9×9×9 k-mesh, light settings) to 33 s (6 atoms, 12×12×12 k-mesh, spin-polarised) on 4 vCPUs, summing to 2.9 min.", "r²SCAN single point, 2 runs (spin-polarised): 9 s (12 atoms, 768 k-points) and 15 s (24 atoms, 192 k-points, light settings) on 16 vCPUs.", "r²SCAN relaxation, 3 runs (spin-polarised): from 5 s (6 atoms, 9×9×9 k-mesh, 6 steps) to 24 s (12 atoms, 350 k-points, 9 steps) on 16 vCPUs (Intel Xeon), summing to 45 s.", "r²SCAN relaxation (12 atoms, 375 k-points, spin-polarised, 6 steps): 3 s on one H100 GPU.", "HSEsol single point, 4 runs (spin-polarised): from 27 s (6 atoms, 6×6×6 k-mesh) to 2.9 min (12 atoms, 108 k-points) on 16 vCPUs, summing to 6.4 min.", "HSEsol relaxation, 2 runs (spin-polarised): 78 s (6 atoms, 6×6×6 k-mesh, 4 steps) and 5.2 min (12 atoms, 108 k-points, 5 steps) on 16 vCPUs (AMD EPYC).", "Together these used 3.9 vCPU-hours and 3 s of an H100."]}}